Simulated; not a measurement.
{"formula": "LaCeSi3", "space_group": "Cmcm", "property": "relaxed structure and formation energy", "method": {"name": "r²SCAN", "program": "dft", "known_error": "On alloys and other crystals with few anions or none in our tests, it missed measured formation enthalpies by 0.05 eV per atom and volumes by 1.5% on average. Its competing phases and elements may have used any of our builds. Put on one zero, their energies agreed within 0.13 meV per atom in nine of ten, but about one magnetic run in fifty ended in another state."}, "notes": ["A learned potential took the relaxation's first steps, and DFT finished it. No distortion of lower symmetry was looked for, except any that an order of spins or orbitals brings, so the crystal may be unstable against one.", "The hull is built from a list of measured and predicted phases of these elements, in the same method. Most of those were relaxed by a learned potential and then loosely by DFT, which in a few left the potential's cell as it was.", "The states at the Fermi level are averaged over about 0.1 eV.", "A label such as Si1 counts that element's sites, in the structure's order.", "The formation energy is relative to double hcp La, fcc Ce and diamond Si.", "Our list of phases has no other structure of this formula, so none was compared.", "r²SCAN leaves the 4f electron of trivalent Ce at the Fermi level, which can make an insulator a metal. A partly filled 4f shell has several states in r²SCAN, and a calculation can end in one that is up to 0.1 eV per atom above the lowest.", "r²SCAN can give a metal moments that are too large, or that the real one lacks, and can choose the wrong order.", "The moment on Ce is the spin alone, without the orbital moment, which opposes the spin and is usually larger."], "structure": {"cell": {"a": 4.474, "b": 25.102, "c": 4.026}, "sites": [["La", "4c", 0, 0.0691, 0.25], ["Ce", "4c", 0, 0.7987, 0.25], ["Si", "4c", 0, 0.3806, 0.25], ["Si", "4c", 0, 0.4754, 0.25], ["Si", "4c", 0, 0.6748, 0.25]], "relaxed_in": "r²SCAN", "before_relaxation": {"source": "a calculated one from the Alexandria database", "space_group": "Cmcm", "cell": {"a": 4.425, "b": 24.991, "c": 4.011}, "sites": [["La", "4c", 0, 0.0698, 0.25], ["Ce", "4c", 0, 0.7972, 0.25], ["Si", "4c", 0, 0.3795, 0.25], ["Si", "4c", 0, 0.4751, 0.25], ["Si", "4c", 0, 0.6762, 0.25]]}}, "values": {"formation_energy_eV_per_atom": -0.735, "energy_above_hull_meV_per_atom": 16, "cohesive_energy_eV_per_atom": 5.12, "band_gap_eV": 0.0, "states_at_fermi_level_per_eV_per_atom": 0.53, "unenhanced_sommerfeld_coefficient_mJ_per_K2_per_mol_of_atoms": 1.26, "density_g_per_cm3": 5.34, "volume_Å3_per_atom": 22.61, "magnetic_order": "antiferromagnetic", "kind_of_order_is_decided_in_this_method": true, "net_moment_μB_per_formula_unit": 0.0, "dimensions_of_bonding": 3, "is_polar": false, "nearest_neighbours_Å": {"Si–Si": 2.36, "Ce–Si": 3.04, "La–Si": 3.21}, "neighbours": {"La": "12 Si at 3.21 to 3.47 Å, 2 Ce at 3.88 Å and 4 La (2 at 4.01 and 2 at 4.03 Å)", "Ce": "7 Si (2 at 3.04, 4 at 3.08 and 1 at 3.11 Å), 4 Ce at 3.88 Å and 2 La at 3.88 Å", "Si1": "3 Si (1 at 2.38 and 2 at 2.45 Å), 2 Ce at 3.04 Å and 4 La at 3.26 Å", "Si2": "3 Si (2 at 2.36 and 1 at 2.38 Å) and 6 La (4 at 3.21 and 2 at 3.24 Å)", "Si3": "2 Si at 2.45 Å (111° apart), 5 Ce (4 at 3.08 and 1 at 3.11 Å) and 2 La at 3.47 Å"}, "lowest_mixture_of_other_formulas": [{"formula": "LaCe2Si4", "space_group": "Immm", "share_of_atoms": 0.481, "formation_energy_eV_per_atom": -0.761, "structure_is_from": "Alexandria"}, {"formula": "La3Si5", "space_group": "P-62c", "share_of_atoms": 0.35, "formation_energy_eV_per_atom": -0.753, "structure_is_by_analogy": true}, {"formula": "Ce10Si17", "space_group": "Imm2", "share_of_atoms": 0.169, "formation_energy_eV_per_atom": -0.714, "structure_is_by_analogy": true}], "energy_above_that_mixture_meV_per_atom": 16}, "notes_on_the_results": {"notes": ["The relaxed crystal is itself among the listed phases, one from Alexandria."]}, "run_times": {"relaxation_and_ground_state": ["The learned potential PET-MAD, first guess at the structure, which DFT may not use (10 atoms): 14 s on 4 vCPUs (AMD EPYC).", "r²SCAN single point, 4 runs (10 atoms): from 16 s (200 k-points, light settings) to 59 s (200 k-points, spin-polarised, light settings) on 4 vCPUs (Intel Xeon), summing to 2.3 min.", "r²SCAN single point, 10 runs (spin-polarised): from 13 s (10 atoms, 240 k-points, light settings) to 58 s (20 atoms, 240 k-points) on 16 vCPUs (Intel Xeon), summing to 4.3 min.", "r²SCAN relaxation, 2 runs (spin-polarised): 33 s (10 atoms, 168 k-points, 6 steps) and 56 s (20 atoms, 135 k-points, 5 steps) on 16 vCPUs (Intel Xeon).", "r²SCAN single point, 2 runs (10 atoms, spin-polarised): 75 s (384 k-points) and 1.9 min (480 k-points) on 16 vCPUs.", "r²SCAN relaxation (10 atoms, 384 k-points, spin-polarised, 4 steps): 3.0 min on 16 vCPUs (Intel Xeon).", "r²SCAN single point with band energies (20 atoms, 240 k-points, bands at 156 k-points, spin-polarised): 1.7 min on 16 vCPUs (Intel Xeon).", "Together these used 3.8 vCPU-hours."]}}